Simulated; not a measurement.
{"formula": "Ba2YF7", "space_group": "Pnma", "property": "refractive index and optical absorption", "method": {"name": "r²SCAN by independent particles, moved to HSE06's gap, without excitons, local fields, phonons or spin–orbit coupling", "program": "dft", "known_error": "In our tests on 54 crystals with direct gaps over 1.2 eV, it missed the refractive index measured below the gap by 3% on average, while Abbe numbers were about a quarter too high, and absorption near the edge was often only half the measured."}, "notes": ["The onsets rest on HSE06's gap, which is too narrow in such halides, and leave out excitons, which lower a real edge and so take back part of that error. In our tests on five, that gap lay from 1.5 eV under the measured edge of absorption to 0.3 above it.", "The remaining notes are on the crystal's structure and ground state.", "The gap of a halide in r²SCAN is typically 25 to 35% too narrow, by our tests."], "caution": "The crystal's structure or ground state is in some doubt; see the notes after the results.", "values": {"refractive_index_at_long_wavelengths": 1.45, "electronic_permittivity": 2.11, "refractive_index_at_589_nm": 1.46, "refractive_index_at_589_nm_by_polarisation": {"along a": 1.46, "along b": 1.45, "along c": 1.47}, "birefringence_at_long_wavelengths": 0.02, "birefringence_at_589_nm": 0.021, "abbe_number": 89, "onset_of_direct_absorption_at_1_per_μm_eV": 8.55, "onset_above_band_gap_eV": 0.28, "onset_of_direct_absorption_at_10_per_μm_eV": 9.72, "direct_absorption_at_589_nm_per_μm": 0, "efficiency_of_an_ideal_solar_cell_0.5_μm_thick_by_direct_absorption_percent": 0.0}, "structure": {"cell": {"a": 8.882, "b": 8, "c": 11.197}, "sites": [["Ba", "4c", 0.1034, 0.25, 0.2434], ["Ba", "4c", 0.306, 0.25, 0.8952], ["Y", "4c", 0.3161, 0.25, 0.5553], ["F", "4c", 0.0463, 0.25, 0.0126], ["F", "4c", 0.0926, 0.25, 0.6259], ["F", "4c", 0.3624, 0.25, 0.1254], ["F", "8d", 0.1261, 0.5702, 0.1929], ["F", "8d", 0.2472, 0.5744, 0.9137]], "relaxed_in": "r²SCAN", "starting_structure": "a calculated one from the Alexandria database"}, "ground_state": {"method": "r²SCAN", "program": "dft", "energy_above_hull_meV_per_atom": 113, "magnetic_order": "none"}, "notes_on_the_results": {"notes": ["Every transition is moved up by 1.29 eV, which makes the least direct gap 8.28 eV, as in HSE06. That is also its band gap, to within 0.02 eV.", "The transition across r²SCAN's least direct gap, at Γ, is weak: its Kane energy 2|p|²/m is 0.27 eV, as a mean over polarisations (0.81 along a, 0.00 along b and 0.00 along c). That is summed over the 2 transitions within about 0.03 eV of the lowest. The first transition at that point whose mean Kane energy is 1 eV or more lies 0.64 eV higher.", "Some polarisation reaches 1 per μm at 8.52 eV, and at 8.64 eV all of them do, a spread of 0.12 eV. By axis, it is first reached at 8.52 eV along a, 8.64 eV along b and 8.53 eV along c.", "Up to 15 eV, the mean ε₂, smoothed by 0.1 eV, has a peak of 3.3 at 11.2 eV.", "The remaining notes are on the crystal's structure and ground state.", "Another structure of this formula, one from the Materials Project in space group P2_1/c, lies 95 meV per atom below the crystal."]}, "run_times": {"this_property": ["HSE06 single point with band energies (40 atoms, 8 k-points, bands at 4 k-points): 38 s on 32 vCPUs (Intel Xeon).", "r²SCAN single point with independent-particle optics (40 atoms, 24 k-points, 12-point k-mesh for the optics, 396 bands, k·p interpolation between the k-points): 7.4 min on 4 vCPUs (Intel Xeon).", "r²SCAN single point with independent-particle optics (40 atoms, 24 k-points, 1 k-point for the optics, 169 empty bands): 59 s on 16 vCPUs (Intel Xeon).", "Together these used 65 vCPU-minutes."]}}